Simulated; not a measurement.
{"formula": "TlNiAsBr6", "space_group": "P312", "property": "effective masses", "method": {"name": "r²SCAN+U+rVV10 without spin–orbit coupling or phonons, as the bare bands' conductivity masses, averaged over each edge's carriers at 300 K", "program": "The DFT code and BoltzTraP2 26.3.1"}, "notes": ["A carrier's mass is the harmonic mean over directions.", "The distance to the next band is the least at one k-point, among the states within 0.1 eV of the edge.", "Spin–orbit coupling on its heavy atoms can change the masses markedly.", "The moments are held in their order, which a real crystal may have lost at 300 K. Another order, even of nearly the same energy, can halve or double a heavy mass.", "Values are capped at 50 mₑ. A heavier mass is only rough, and the interpolation's noise can make it far too light.", "These masses can depend strongly on the U, and with the same U two codes differed by a quarter in one of our tests. Real carriers in such a crystal may hop as small polarons, which are left out.", "The remaining notes are on the crystal's structure and ground state.", "In our tests on five chlorides and bromides, the gap in r²SCAN with a U was up to 1.5 eV too narrow.", "r²SCAN+U+rVV10 can choose the wrong magnetic order, or give one to a crystal that really has none."], "caution": "Some of these results are doubtful; see the notes after them.", "structure": {"cell": {"a": 6.71, "c": 7.187}, "sites": [["Tl", "1a", 0, 0, 0], ["Ni", "1d", "1/3", "2/3", 0.5], ["As", "1f", "2/3", "1/3", 0.5], ["Br", "6l", 0.0104, 0.3725, 0.7088]], "relaxed_in": "r²SCAN+U+rVV10 (U = 2.4 eV on Ni)", "starting_structure": "a calculated one from the Alexandria database"}, "values": {"electron_mass_mₑ": 14, "electron_masses_by_direction_mₑ": {"in the ab plane": 9.8, "along c": "over 50"}, "electron_density_of_states_mass_mₑ": 11, "effective_density_of_conduction_states_at_300_K_per_cm3": 8.6e+20, "distance_to_the_next_conduction_band_of_its_spin_eV": 0.03, "hole_mass_mₑ": 1.9, "hole_masses_by_direction_mₑ": {"in the ab plane": 2.0, "along c": 1.7}, "hole_density_of_states_mass_mₑ": 1.8, "effective_density_of_valence_states_at_300_K_per_cm3": 5.9e+19, "distance_to_the_next_valence_band_of_its_spin_eV": 0.16}, "ground_state": {"method": "r²SCAN+U+rVV10", "program": "dft", "energy_above_hull_meV_per_atom": 60, "magnetic_order": "antiferromagnetic"}, "notes_on_the_results": {"notes": ["Electrons: 9.85 mₑ in the ab plane and 61 along c, with a harmonic mean of 13.7. Their density-of-states mass, with all bands and valleys, is 10.5 mₑ. At the edge's own wavevector, the next band of its spin lies 0.21 eV higher. Among the states within 0.1 eV of the edge, that vertical distance falls to about 0.03 eV.", "The magnetic cell is twice as large as the crystal's primitive cell. That folds the bands, so the next band can be the same one, brought from another wavevector."], "on_the_method": {"known_error": "We have no test on magnets or on bands as narrow as its electrons', whose masses depend strongly on the functional and the U, and whose real carriers often hop as small polarons."}}, "run_times": {"this_property": ["r²SCAN+U+rVV10 single point with band energies, 7 runs (18 atoms, 75 k-points, spin-polarised): from 10 s (bands at 12 k-points) to 4.3 min (bands at 320 k-points) on 16 vCPUs, summing to 12 min.", "BoltzTraP2, band interpolation and Boltzmann transport (18 atoms, 12 bands, 134 irreducible k-points): 14 s on 4 vCPUs (AMD EPYC).", "Together these used 3.2 vCPU-hours."]}}